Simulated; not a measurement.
{"formula": "Ca2Bi2O7", "space_group": "Imma", "property": "spin–orbit splittings at the band edges", "method": {"name": "r²SCAN with spin–orbit coupling", "program": "dft", "known_error": "In our tests on 11 semiconductors with no atom heavier than tellurium, r²SCAN's split-off energies were typically 5% under the measured ones (in Carrier and Wei, arXiv:cond-mat/0403409), while its gaps are usually too narrow, and its spin splittings have had only one test against measurement (Sakano et al., arXiv:1205.3005)."}, "notes": ["The bands, and so the gap, were made self-consistent with spin–orbit coupling, with no atom moved.", "The crystal has an inversion, which with time reversal keeps every level twofold, so no band's spins are split.", "Coordinates of k are in the reciprocal axes of the conventional cell."], "values": {"r²SCAN_gap_without_the_coupling_eV": 1.0, "r²SCAN_gap_with_the_coupling_eV": 1.04, "valence_top_at": "near k = (0, 0, 0.35)", "conduction_bottom_at": "Γ", "valence_spin_splitting_meV": 0, "valence_spin_splitting_coefficient_α_eV_Å": 0, "conduction_spin_splitting_meV": 0, "conduction_spin_splitting_coefficient_α_eV_Å": 0}, "structure": {"cell": {"a": 7.655, "b": 10.629, "c": 7.643}, "sites": [["Ca", "4a", 0, 0, 0], ["Ca", "4c", 0.25, 0.25, 0.25], ["Bi", "4b", 0, 0, 0.5], ["Bi", "4d", 0.25, 0.25, 0.75], ["O", "4e", 0, 0.25, 0.8531], ["O", "8h", 0, 0.0971, 0.2641], ["O", "16j", 0.2177, 0.1182, 0.5525]], "relaxed_in": "r²SCAN", "starting_structure": "a guess, made by putting other elements into another crystal's structure, and relaxing or resizing it with learned potentials"}, "ground_state": {"method": "r²SCAN", "program": "dft", "energy_above_hull_meV_per_atom": 0, "magnetic_order": "none"}, "notes_on_the_results": {"notes": ["Without the coupling, neither edge is a threefold level that lies clear of the other bands, so no split-off energy is given.", "The remaining notes are on the crystal's structure and ground state.", "At its size, the gap in r²SCAN is typically 20 to 40% too narrow, by our tests, and can be under half the real one."]}, "run_times": {"this_property": ["r²SCAN+SOC single point with band energies (22 atoms, 3×3×3 k-mesh, with a search for the band edges over many further k-points): 4.9 min on 16 vCPUs (AMD EPYC)."]}}